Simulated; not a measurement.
{"formula": "Lu5GaS9", "space_group": "P-1", "property": "point defect", "of": {"defect": "Mn on Ga's site"}, "method": {"name": "r²SCAN supercell at one k-point, searched from several starting structures in PBEsol, corrected for its size, and set against HSE06's band edges", "program": "VASP 6.6.1, with our DFT code for the band edges and the permittivity, and pydefect 0.10.1 for the correction", "known_error": "Twenty-nine levels of Ti to Cu, nearly all in tetrahedral semiconductors, were 0.2 eV from measured ones on average, but both in gaps of over 3.5 eV were 0.8 too high; formation energies were 0.5 eV off for Schottky and Frenkel pairs, nearly all in halides, and a like calculation of neutral oxygen vacancies was 0.8 eV off."}, "notes": ["Charges from +4 to −2 were calculated, in a supercell of 60 atoms whose images lie 11.4 Å apart. There, at one mean-value k-point, away from Γ, VASP relaxed 40 defect structures with PBEsol, and then, with r²SCAN, the best at each charge that the defect held. A relaxation stops, often at its first step in the second functional, once it is predicted to gain under 4 meV more in the first or 8 meV in the second, and that gain is counted. One that runs out of steps may have up to 50 meV left. The size correction (after Kumagai and Oba) uses a static permittivity of 12.2 to 13.5 by axis.", "Where Mn has a partly filled d or f shell, its levels are less sure, since r²SCAN misplaces such a shell.", "The remaining notes are on the crystal's structure and ground state.", "The gap in r²SCAN is typically 20 to 30% too narrow, by our tests."], "caution": "Some of these results are doubtful; see the notes after them.", "values": {"host_band_gap_eV": 2.76, "stable_charges": [1, 0, -1], "transition_levels": [{"charges": "+1/0", "above_valence_band_eV": 0.48, "below_conduction_band_eV": 2.27}, {"charges": "0/-1", "above_valence_band_eV": 1.1, "below_conduction_band_eV": 1.66}], "formation_energy_with_fermi_level_at_valence_band_top_eV": {"+2": 0.49, "+1": 0.47, "0": 0.95, "-1": 2.05}, "formation_energy_with_fermi_level_in_mid_gap_eV": 0.67, "growth_for_these_energies": {"favours_the_defect": "most", "chemical_potentials_from_elements_at_0_K_eV": {"Mn": -2.35, "Ga": -2.04}, "in_equilibrium_with": ["elemental S", "solid Lu₂S₃ (structure by analogy)", "solid MnGa₂S₄ from the Materials Project"]}, "unpaired_electrons": {"+1": 3, "0": 4, "-1": 5}, "capture_of_a_carrier": {"charge_before": 0, "captures": "electron", "zero_phonon_line_eV": 1.66, "relaxation_energy_eV": 0.53, "mean_phonon_energy_meV": 36, "huang_rhys_factor": 14.9, "classical_barrier_to_nonradiative_capture_eV": 0.6, "emission_peak_if_radiative_eV": 1.13, "emission_width_at_300_K_eV": 0.42}}, "structure": {"cell": {"a": 7.745, "b": 10.045, "c": 10.147, "alpha": 106.29, "beta": 100.27, "gamma": 101.86}, "sites": [["Lu", "2i", 0.0358, 0.1891, 0.4565], ["Lu", "2i", 0.1375, 0.8537, 0.2227], ["Lu", "2i", 0.2486, 0.4896, 0.0101], ["Lu", "2i", 0.3097, 0.8218, 0.8782], ["Lu", "2i", 0.361, 0.1575, 0.7668], ["Ga", "2i", 0.3772, 0.5978, 0.4747], ["S", "2i", 0.0484, 0.6678, 0.9572], ["S", "2i", 0.0869, 0.9819, 0.8147], ["S", "2i", 0.1396, 0.3217, 0.7359], ["S", "2i", 0.1884, 0.6634, 0.6097], ["S", "2i", 0.2324, 0.0038, 0.4942], ["S", "2i", 0.3258, 0.3508, 0.3996], ["S", "2i", 0.3493, 0.6766, 0.2794], ["S", "2i", 0.418, 0.9923, 0.1545], ["S", "2i", 0.4801, 0.3338, 0.0393]], "relaxed_in": "r²SCAN", "starting_structure": "a measured one from the Crystallography Open Database"}, "ground_state": {"method": "r²SCAN", "program": "our DFT code", "energy_above_hull_meV_per_atom": 0, "magnetic_order": "none"}, "notes_on_the_results": {"notes": ["Aligned by the mean electrostatic potential, HSE06's valence-band top lies 0.39 eV below r²SCAN's, and its conduction-band bottom 0.20 eV above r²SCAN's, whose gap is 2.17 eV with the supercell's settings. Unless it is said below, a deep level stays put while those edges move, so its depth changes by that edge's shift.", "At a charge of +1, with three unpaired electrons and 87% of the atoms' spin on one Mn, it has 4 S at 2.20 to 2.30 Å, where Ga had 4 S at 2.25 to 2.32 Å. At a charge of 0, with four unpaired electrons and 93% of the atoms' spin on one Mn, it has 4 S at 2.27 to 2.40 Å, where Ga had 4 S at 2.25 to 2.32 Å. At a charge of −1, with five unpaired electrons and 96% of the atoms' spin on one Mn, it has 4 S at 2.35 to 2.43 Å, where Ga had 4 S at 2.25 to 2.32 Å.", "At a charge of 0 the defect can capture an electron from the conduction-band bottom, which frees 1.66 eV. The atoms then move, by 2.9 amu^½ Å in mass-weighted distance, and give 0.53 eV to phonons, so the emission peaks at 1.13 eV. Of that relaxation, 0.17 eV is the correction for the cell's size, mostly for the ions' polarisation beyond it. The motion and its forces are only those within the cell. By the forces that set off that motion, the phonons' mean energy is 36 meV, and so the Huang–Rhys factor is 15. That makes the band 0.32 eV wide at half its height in the cold, and 0.42 eV at 300 K. The two states' parabolas cross 0.60 eV up, which is the classical barrier to capture without light. Any error in HSE06's gap passes into these energies. Stiff modes rule the phonons' mean energy, so the Huang–Rhys factor is a lower bound. This isn't the light of a transition within Mn's own d or f shells, which wasn't calculated. In our tests in GaN, this method's emission peaks were 0.15 to 0.9 eV too low.", "These numbers aren't settled, and are only for information. With the Fermi level at the valence-band top, the formation energy came out at 8.67 eV at a charge of −2.", "With the Fermi level at the valence-band top, the formation energy is 2.15 eV at a charge of +4. By these runs that charge is never stable, and in a larger cell the defect may not keep it.", "Elemental Mn is taken as antiferromagnetic, body-centred cubic δ-Mn. That came out below α-Mn, the real form at room temperature, in the collinear magnetic orders that we calculated. With the Fermi level less than 0.71 eV below the conduction-band bottom its energy is below zero, so it would form until it had pushed the Fermi level back.", "Only the nearest neighbours are listed, so longer bonds may be left out. HSE06 often makes so wide a gap too narrow, by a few tenths of an eV or, in the widest, by over 2 eV, so levels may lie further from one edge or both than is given, and one just inside the true gap may be missed. The edges' error also passes into the formation energies of charged states, and of those with a shallow or localised carrier."]}, "run_times": {"this_property": ["Our DFT code, r²SCAN single point (30 atoms, 12 k-points): 46 s on 4 vCPUs (Intel Xeon).", "Our DFT code, HSE06 single point (30 atoms, 12 k-points): 3.4 min on 32 vCPUs (Intel Xeon).", "Our DFT code, r²SCAN single point with band energies (30 atoms, 36 k-points, bands at 4 k-points): 12 s on 16 vCPUs (AMD EPYC).", "Our DFT code, r²SCAN DFPT Γ-point phonons, permittivity and Born charges with their ground state (30 atoms, 36 k-points, further k-points of its own for the field's response): 5.4 min on 16 vCPUs (AMD EPYC).", "pydefect, finite-size charge corrections, 44 runs: 1 to 4 s each on 4 vCPUs (AMD EPYC), summing to 1.9 min.", "Its runs, timed or not, include those on the perfect crystal, and any on an element, but not those behind its hull of competing phases."]}}